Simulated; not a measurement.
{"formula": "Y3Rh2PtSn3", "space_group": "P-62m", "property": "orbital make-up of the electronic states", "method": {"name": "r²SCAN, with Löwdin's projections of the states", "program": "our DFT code", "known_error": "In our tests on 61 crystals, our DFT code and VASP agreed within 0.05 eV on a centre and 1 point on a share nine times in ten, but another choice of orbitals often changes a share by 10 to 60% of itself, and typically moves a centre by 0.1 eV, or by 0.3 for an early metal's d and 0.7 for a metal's p."}, "notes": ["Our DFT code projects the states on free atoms' orbitals, made orthogonal by Löwdin's method, and our own script averages over energy, so counts and shares are approximate.", "A shell's centre is the mean energy of the middle 80% of its filled states, over all its element's atoms, and its marks are the means around their 10% and 90% points. Its count includes its share of the bonds, so a formally empty shell has one too.", "Energies are from the Fermi level, and states are counted down to −12 eV, or −17 for Y 4d, Sn 5s and Sn 5p. A shell may have gaps between its marks, so its centre is a mean and needn't be a level. Weight in a distant band can pull a mark far out, and the centre too.", "Densities of states are of both spins, and are converged to about 5%, except beside narrow peaks and in dips. Those at the Fermi level are averaged over about 0.1 eV, so beside a steep edge they take in its tail.", "The rest of the states lies in shells that aren't named, such as most elements' outer s, or in no orbital, as between the atoms. Most metals' empty p shells aren't projected on, so their neighbours' counts and shares take in part of that weight.", "The d shell of Y is wide enough to take in part of the neighbours' states, so its weight in the filled states and at the Fermi level can be too high.", "These states are calculated without spin–orbit coupling, which would split Pt 5d and Sn 5p."], "structure": {"cell": {"a": 7.493, "c": 3.929}, "sites": [["Y", "3f", 0.4046, 0, 0], ["Rh", "2d", "1/3", "2/3", 0.5], ["Pt", "1a", 0, 0, 0], ["Sn", "3g", 0.7356, 0, 0.5]], "relaxed_in": "r²SCAN", "starting_structure": "a calculated one from the Open Quantum Materials Database"}, "values": {"filled_shells": {"Y 4d": {"electrons_per_atom": 2.1, "centre_eV": -2.4, "lower_mark_eV": -6.2, "upper_mark_eV": -0.3}, "Rh 4d": {"electrons_per_atom": 8.5, "centre_eV": -2.22, "lower_mark_eV": -3.3, "upper_mark_eV": -1.0}, "Pt 5d": {"electrons_per_atom": 9.0, "centre_eV": -3.84, "lower_mark_eV": -5.3, "upper_mark_eV": -2.3}, "Sn 5s": {"electrons_per_atom": 1.3, "centre_eV": -7.85, "lower_mark_eV": -9.6, "upper_mark_eV": -3.4}, "Sn 5p": {"electrons_per_atom": 2.8, "centre_eV": -2.93, "lower_mark_eV": -5.5, "upper_mark_eV": -0.5}}, "states_at_the_fermi_level_per_eV_per_atom": 0.5, "mean_states_per_eV_per_atom_in_ranges_from_the_fermi_level": {"−1.5 to 0 eV": 0.65, "−0.3 to 0 eV": 0.64, "0 to 0.3 eV": 0.44, "0 to 1.5 eV": 0.37}, "shares_at_the_fermi_level_percent": {"Y 4d": 34, "Sn 5p": 31, "Rh 4d": 22, "Pt 5d": 3, "Sn 5s": 1, "the rest": 9}, "states_at_the_fermi_level_per_eV_per_atom_of_its_element": {"Y 4d": 0.51, "Rh 4d": 0.49, "Pt 5d": 0.12, "Sn 5s": 0.014, "Sn 5p": 0.47}}, "ground_state": {"method": "r²SCAN", "program": "our DFT code", "energy_above_hull_meV_per_atom": 43, "magnetic_order": "none"}, "notes_on_the_results": {"notes": ["Within 1.5 eV of the Fermi level the density of states, per eV and atom and averaged over about 0.1 eV, is highest (0.82) at −1.20 eV. Within 1.5 eV of the Fermi level it is lowest (0.27) at +0.90 eV."]}, "run_times": {"this_property": ["Our DFT code, r²SCAN single point with density of states (9 atoms, 324 k-points, 1,700-point k-mesh for the density of states): 25 s on 16 vCPUs (AMD EPYC)."]}}